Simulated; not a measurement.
{"formula": "Ni3CdN", "space_group": "Pm-3m", "property": "plasma frequency and Fermi velocity", "method": {"name": "r²SCAN", "program": "The DFT code and BoltzTraP2 26.3.1", "known_error": "In our tests on 28 metals, its plasma frequencies missed the measured ones by 13% in the median and were mostly too high, most of all in the magnets Fe and FeSn, at 1.7 and 2.6 times the measured."}, "notes": ["BoltzTraP2 interpolated the bands from 819 irreducible k-points. The sums over the Fermi surface are at 300 K, without spin–orbit coupling. The plasma frequency is Drude's, unscreened. All electrons are taken to have one mean free path λ, which isn't calculated. Correlations that make electrons heavier are left out."], "values": {"plasma_frequency_eV": 3.58, "rms_fermi_velocity_1e5_m_per_s": 3.35, "resistivity_times_mean_free_path_1e-16_ohm_m2": 13.6}, "structure": {"cell": {"a": 3.817}, "sites": [["Ni", "3c", 0, 0.5, 0.5], ["Cd", "1a", 0, 0, 0], ["N", "1b", 0.5, 0.5, 0.5]], "relaxed_in": "r²SCAN", "starting_structure": "a measured one from the Crystallography Open Database"}, "ground_state": {"method": "r²SCAN", "program": "dft", "energy_above_hull_meV_per_atom": 0, "magnetic_order": "none"}, "run_times": {"this_property": ["r²SCAN single point with band energies, 7 runs (5 atoms, 864 k-points): from 6 s (bands at 60 k-points) to 16 s (bands at 819 k-points) on 4 vCPUs, summing to 63 s.", "BoltzTraP2, band interpolation and Boltzmann transport, 4 runs (5 atoms, 4 bands): from 4 s (60 irreducible k-points) to 13 s (819 irreducible k-points) on 4 vCPUs (Intel Xeon), summing to 26 s.", "Together these used 5.9 vCPU-minutes."]}}